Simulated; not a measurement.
{"formula": "Nb2(PO4)3", "space_group": "C2/c", "property": "phonon spectrum", "method": {"name": "harmonic phonons by finite displacements in r²SCAN", "program": "The DFT code for the forces and phonopy 4.13 for the interpolation, with our own scripts for the force constants and sums", "known_error": "In our tests on crystals that r²SCAN makes magnetic metals, the highest optical frequency at Γ, without any longitudinal shift, was typically 4% from the measured one and at worst 19% (12 crystals), but it gave a stable ferromagnet (hcp Co) a large imaginary mode in two programs."}, "notes": ["The force constants are from frozen waves at 6 distinct wavevectors, on a superlattice that is at least 17 Å across. The softest waves were calculated again with more k-points.", "The electrons are smeared by 0.15 eV, which weakens any anomaly that comes from the Fermi surface.", "The sums over the modes are given whether or not the crystal survives to each temperature, and leave out anharmonicity, thermal expansion, the electrons' part and the spins' part.", "The k-points can move a metal's low modes far: in our tests a denser mesh raised one by half in one metal, and made a large imaginary one real in another.", "The spectrum is that of this magnetic state, and weak moments that the real metal lacks could hide an instability.", "An instability that the Fermi surface causes between the calculated wavevectors could be missed, as could a weak one to a uniform strain.", "The Debye temperature is that of a Debye spectrum with the same mean frequency, and can lie far from the usual one, which rests on the sound waves.", "Wavevectors q are in the reciprocal axes of the conventional cell.", "The remaining notes are on the crystal's structure and ground state.", "Without a U, r²SCAN can turn an insulating oxide or halide with moments into a metal.", "r²SCAN can give a metal moments that are too large, or that the real one lacks, and can choose the wrong order."], "caution": "Some of these results are doubtful; see the notes after them.", "structure": {"cell": {"a": 15.166, "b": 8.751, "c": 8.925, "beta": 123.86}, "sites": [["Nb", "8f", 0.1073, 0.2491, 0.0757], ["P", "4e", 0, 0.4673, 0.25], ["P", "8f", 0.1404, 0.1114, 0.7449], ["O", "8f", 0.0465, 0.1822, 0.5738], ["O", "8f", 0.0653, 0.4318, 0.9176], ["O", "8f", 0.0768, 0.3682, 0.2331], ["O", "8f", 0.133, 0.138, 0.9064], ["O", "8f", 0.1421, 0.0625, 0.2191], ["O", "8f", 0.2429, 0.1789, 0.7789]], "relaxed_in": "r²SCAN", "starting_structure": "a measured one from the Crystallography Open Database"}, "values": {"has_imaginary_modes": false, "highest_frequency_cm-1": 1112, "optical_frequencies_at_gamma_cm-1": [49, 53, 63, 110, 118, 121, 122, 126, 129, 139, 142, 145, 147, 154, 162, 164, 169, 177, 179, 192, 200, 204, 208, 214, 219, 239, 248, 249, 253, 261, 268, 272, 276, 278, 287, 294, 296, 298, 300, 307, 311, 314, 323, 345, 352, 369, 373, 382, 406, 406, 407, 408, 411, 426, 430, 432, 439, 542, 546, 552, 554, 556, 566, 574, 577, 580, 583, 594, 597, 616, 620, 629, 654, 654, 660, 855, 909, 920, 940, 963, 970, 975, 991, 993, 996, 1007, 1015, 1017, 1024, 1026, 1026, 1032, 1034, 1078, 1080, 1080, 1082, 1083, 1112], "frequencies_at_zone_boundary_cm-1": {"q = (1/2, 1/2, 0)": [36, 41, 63, 67, 76, 85, 92, 100, 105, 114, 115, 122, 140, 147, 149, 157, 161, 165, 176, 178, 189, 196, 196, 200, 218, 218, 224, 226, 227, 230, 245, 249, 252, 253, 258, 266, 271, 280, 285, 295, 304, 304, 311, 318, 320, 329, 333, 338, 371, 372, 386, 394, 401, 407, 415, 417, 422, 423, 431, 433, 546, 553, 555, 558, 567, 568, 572, 574, 579, 586, 588, 591, 631, 632, 635, 638, 652, 652, 870, 875, 937, 943, 966, 967, 985, 990, 993, 996, 1007, 1008, 1017, 1021, 1022, 1029, 1034, 1035, 1078, 1078, 1084, 1085, 1096, 1097], "q = (1, 0, 1/2)": [43, 43, 64, 64, 83, 83, 99, 99, 111, 111, 118, 118, 139, 139, 157, 157, 162, 162, 182, 182, 188, 188, 205, 205, 215, 215, 222, 222, 234, 234, 249, 249, 254, 254, 256, 256, 275, 275, 294, 294, 307, 307, 318, 318, 323, 323, 329, 329, 369, 369, 394, 394, 401, 401, 417, 417, 426, 426, 429, 429, 545, 545, 565, 565, 566, 566, 575, 575, 579, 579, 589, 589, 632, 632, 636, 636, 655, 655, 887, 887, 935, 935, 967, 967, 991, 991, 994, 994, 1006, 1006, 1018, 1018, 1020, 1020, 1036, 1036, 1079, 1079, 1083, 1083, 1095, 1095], "q = (0, 0, 1/2)": [59, 59, 81, 81, 86, 86, 98, 98, 104, 104, 122, 122, 145, 145, 149, 149, 159, 159, 169, 169, 195, 195, 198, 198, 213, 213, 222, 222, 230, 230, 251, 251, 256, 256, 266, 266, 270, 270, 284, 284, 304, 304, 321, 321, 326, 326, 328, 328, 382, 382, 392, 392, 402, 402, 419, 419, 420, 420, 426, 426, 552, 552, 559, 559, 565, 565, 573, 573, 583, 583, 586, 586, 638, 638, 641, 641, 643, 643, 884, 884, 939, 939, 964, 964, 987, 987, 995, 995, 1009, 1009, 1018, 1018, 1020, 1020, 1037, 1037, 1078, 1078, 1084, 1084, 1097, 1097], "q = (1, 0, 0)": [63, 67, 67, 79, 80, 85, 86, 97, 103, 107, 111, 113, 118, 121, 131, 144, 155, 162, 170, 177, 188, 191, 194, 210, 214, 218, 224, 233, 235, 243, 247, 255, 263, 265, 269, 274, 277, 278, 284, 291, 300, 306, 311, 321, 322, 324, 332, 335, 371, 375, 390, 393, 398, 408, 416, 421, 424, 428, 428, 431, 551, 552, 553, 556, 564, 564, 568, 575, 578, 587, 588, 591, 623, 629, 643, 643, 650, 653, 865, 910, 912, 957, 963, 967, 974, 994, 995, 998, 1000, 1014, 1016, 1022, 1024, 1025, 1033, 1036, 1074, 1084, 1085, 1086, 1088, 1097], "q = (1/2, 1/2, 1/2)": [68, 69, 72, 75, 79, 85, 88, 98, 99, 106, 106, 109, 118, 126, 133, 134, 154, 156, 166, 169, 185, 193, 206, 214, 219, 219, 221, 235, 242, 245, 252, 256, 257, 257, 263, 268, 268, 273, 285, 295, 307, 314, 316, 319, 320, 328, 331, 336, 368, 382, 388, 391, 401, 406, 416, 422, 423, 424, 428, 435, 544, 550, 560, 562, 567, 568, 571, 571, 577, 581, 586, 593, 628, 631, 640, 642, 647, 649, 885, 891, 931, 946, 964, 968, 973, 992, 994, 1001, 1004, 1014, 1016, 1017, 1022, 1024, 1035, 1037, 1080, 1081, 1083, 1086, 1089, 1095]}, "dispersion_cm-1": {"(ζ, 0, 0)": {"ζ = 0": [0, 0, 0, 49, 53, 63, 110, 118, 121, 122, 126, 129, 139, 142, 145, 147, 154, "…", 1080, 1080, 1082, 1083, 1112], "ζ = 1/2*": [37, 43, 59, 67, 77, 87, 95, 101, 108, 113, 121, 126, 130, 137, 142, "…", 1074, 1082, 1084, 1085, 1085, 1106], "ζ = 1": [63, 67, 67, 79, 80, 85, 86, 97, 103, 107, 111, 113, 118, 121, 131, 144, "…", 1084, 1085, 1086, 1088, 1097]}, "(0, ζ, 0)": {"ζ = 0": [0, 0, 0, 49, 53, 63, 110, 118, 121, 122, 126, 129, 139, 142, 145, 147, 154, "…", 1080, 1080, 1082, 1083, 1112], "ζ = 1/2*": [44, 55, 63, 68, 71, 77, 89, 95, 99, 116, 122, 123, 127, 142, 144, "…", 1080, 1083, 1085, 1090, 1102], "ζ = 1": [63, 67, 67, 79, 80, 85, 86, 97, 103, 107, 111, 113, 118, 121, 131, 144, "…", 1084, 1085, 1086, 1088, 1097]}, "(0, 0, ζ)": {"ζ = 0": [0, 0, 0, 49, 53, 63, 110, 118, 121, 122, 126, 129, 139, 142, 145, 147, 154, "…", 1080, 1080, 1082, 1083, 1112], "ζ = 1/4*": [42, 45, 48, 62, 70, 76, 101, 107, 110, 121, 129, 133, 135, 142, 144, "…", 1081, 1081, 1084, 1086, 1108], "ζ = 1/2": [59, 59, 81, 81, 86, 86, 98, 98, 104, 104, 122, 122, 145, 145, 149, 149, 159, 159, 169, 169, 195, 195, 198, 198, 213, 213, 222, 222, 230, 230, "…", 1020, 1020, 1037, 1037, 1078, 1078, 1083, 1083, 1097, 1097]}}, "density_of_states": {"bin_width_cm-1": 100, "percent_of_modes": [8, 15, 17, 12, 8, 12, 6, 0, 2, 8, 13, 0]}, "mean_frequency_cm-1": 484, "mean_frequency_by_element_cm-1": {"Nb": 254, "P": 635, "O": 485}, "debye_temperature_of_the_mean_frequency_K": 929, "widest_gap_cm-1": 195, "branch_groups": [{"branches": 48, "range_cm-1": [0, 352], "kinetic_energy_percent": {"O": 70, "Nb": 22}}, {"branches": 12, "range_cm-1": [365, 439], "kinetic_energy_percent": {"O": 94}}, {"branches": 12, "range_cm-1": [542, 597], "kinetic_energy_percent": {"O": 53, "P": 41}}, {"branches": 6, "range_cm-1": [616, 660], "kinetic_energy_percent": {"O": 63, "P": 32}}, {"branches": 18, "range_cm-1": [855, 1038], "kinetic_energy_percent": {"O": 63, "P": 37}}, {"branches": 6, "range_cm-1": [1074, 1112], "kinetic_energy_percent": {"O": 98}}], "zero_point_energy_meV_per_atom": 90.1, "vibrational_free_energy_meV_per_atom": {"50 K": 90, "100 K": 88, "200 K": 80, "298 K": 66, "600 K": -8, "1000 K": -159}, "vibrational_entropy_J_per_K_mol_atoms": {"50 K": 1.3, "100 K": 4.3, "200 K": 11.0, "298 K": 16.7, "600 K": 30.1, "1000 K": 41.8}, "isochoric_heat_capacity_J_per_K_mol_atoms": {"50 K": 2.6, "100 K": 6.7, "200 K": 12.6, "298 K": 16.3, "600 K": 21.6, "1000 K": 23.6}, "isochoric_specific_heat_at_298_K_J_per_g_K": 0.589, "mean_on_site_force_constant_N_per_m": {"Nb": 487, "P": 918, "O": 328}, "rms_displacement_along_one_axis_at_298_K_Å": null, "rms_displacement_along_one_axis_at_0_K_Å": null, "rms_displacement_by_axis_at_298_K_Å": null}, "ground_state": {"method": "r²SCAN", "program": "dft", "energy_above_hull_meV_per_atom": 0, "magnetic_order": "ferromagnetic", "kind_of_order_is_decided_in_this_method": false}, "notes_on_the_results": {"notes": ["The zone's boundary is listed only where a wave doubles the cell. The softest mode there has 67% of its kinetic energy on O, 17% on P and 15% on Nb. O moves furthest.", "Every element moves unusually far, at least in one direction, so the interpolation may have made a sound branch too soft. So the displacements are unsettled and may be far off, and the sums at 50 to 200 K are less sure than the rest.", "It's calculated as a metal, without LO–TO splitting, so if the real crystal has a gap, the top of each band of modes may be too low.", "The forces are those of its calculated ferromagnetic order at 0 K.", "The dispersion's lines are in the reciprocal axes of the conventional cell, and run from Γ up to the wave that doubles the primitive cell. A point with * is interpolated, which is least sure for the lowest branches, and can make a real mode imaginary. Here the interpolation may well make the lowest modes too soft. Only the lowest and the highest modes are listed, and … stands for the rest.", "The remaining notes are on the crystal's structure and ground state.", "The crystal's relaxation began in space group R-3c with 34 atoms in the primitive cell, and didn't keep that symmetry.", "The magnetic order is undecided, since the lowest states are too close to rank with confidence.", "The ground state's Fermi level lies about 0.2 eV above a gap of about 3.4 eV, with 2 electrons between them for every 34 atoms."]}, "run_times": {"this_property": ["r²SCAN single point, 234 runs (spin-polarised): from 57 s (34 atoms, 128 k-points) to 11 min (68 atoms, 64 k-points) on 16 vCPUs, summing to 14 h.", "r²SCAN single point, 77 runs (68 atoms, 192 k-points, spin-polarised): 5.7 to 19 min each on 32 vCPUs, summing to 10 h.", "phonopy, phonon spectrum and thermal properties from given force constants (34 atoms): 6 s on 4 vCPUs (AMD EPYC).", "phonopy, phonon density of states from given force constants (34 atoms): 4 s on 4 vCPUs (AMD EPYC).", "phonopy, phonon dispersion from given force constants (34 atoms): 2 s on 4 vCPUs (AMD EPYC).", "Together these used 547 vCPU-hours."]}}